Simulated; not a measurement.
{"formula": "CuZn2AlS4", "space_group": "I-42m", "property": "point defect", "of": {"defect": "Cu on Zn's site"}, "method": {"name": "r²SCAN supercell at one k-point, searched from several starting structures in PBEsol, corrected for its size, and set against HSE06's band edges", "program": "VASP 6.6.1, with our DFT code for the band edges and the permittivity, and pydefect 0.10.1 for the correction", "known_error": "This sort of defect wasn't checked systematically, but donors' levels deeper than 0.1 eV were 0.4 eV from measured ones on average, and anion vacancies' 0.6 eV; formation energies were 0.5 eV off for Schottky and Frenkel pairs, nearly all in halides, and a like calculation of neutral oxygen vacancies was 0.8 eV off."}, "notes": ["Where Cu has a partly filled d or f shell, its levels are less sure, since r²SCAN misplaces such a shell.", "The remaining notes are on the crystal's structure and ground state.", "r²SCAN puts Cu's and Ag's filled d levels too high, so such a compound's gap is typically 0.6 to 1.1 eV too narrow, and can close."], "caution": "Some of these results are doubtful; see the notes after them.", "values": {"host_band_gap_eV": 3.08, "stable_charges": [0, -1], "further_charges_may_be_stable": true, "transition_levels": [{"charges": "0/-1", "above_valence_band_eV": 1.09, "below_conduction_band_eV": 1.99}], "formation_energy_with_fermi_level_at_valence_band_top_eV": {"0": 0.18, "-1": 1.28}, "formation_energy_with_fermi_level_in_mid_gap_eV": -0.26, "growth_for_these_energies": {"favours_the_defect": "most", "chemical_potentials_from_elements_at_0_K_eV": {"Cu": -0.62, "Zn": -1.96}, "in_equilibrium_with": ["solid Cu₃AlS₄ from our own calculations"]}, "opposite_growth": {"chemical_potentials_from_elements_at_0_K_eV": {"Cu": 0.0, "Zn": -0.66}, "in_equilibrium_with": ["elemental Cu", "solid ZnS from the Materials Project", "solid ZnAl₂S₄ from the Materials Project"], "adds_to_formation_energy_eV": 0.69}, "unpaired_electrons": {"0": 1, "-1": 0}, "capture_of_a_carrier": {"charge_before": 0, "captures": "electron", "zero_phonon_line_eV": 1.99, "relaxation_energy_eV": 0.13, "mean_phonon_energy_meV": null, "huang_rhys_factor": null, "classical_barrier_to_nonradiative_capture_eV": null, "emission_peak_if_radiative_eV": 1.86, "emission_width_at_300_K_eV": 0.19}}, "structure": {"cell": {"a": 5.343, "c": 10.63}, "sites": [["Cu", "2a", 0, 0, 0], ["Zn", "4d", 0, 0.5, 0.25], ["Al", "2b", 0, 0, 0.5], ["S", "8i", 0.2463, 0.2463, 0.3786]], "relaxed_in": "r²SCAN", "starting_structure": "a calculated one, made by putting other elements into a structure from the Materials Project or the Crystallography Open Database and relaxing it with the learned potential PET-OMat"}, "ground_state": {"method": "r²SCAN", "program": "our DFT code", "energy_above_hull_meV_per_atom": 1, "magnetic_order": "none"}, "notes_on_the_results": {"notes": ["Charges from +1 to −3 were calculated, in a supercell of 48 atoms whose images lie 10.0 Å apart. There, at one mean-value k-point, away from Γ, VASP relaxed 13 defect structures with PBEsol, and then, with r²SCAN, the best at each charge that the defect held. A relaxation stops, often at its first step in the second functional, once it is predicted to gain under 4 meV more in the first or 8 meV in the second, and that gain is counted. One that runs out of steps may have up to 50 meV left. The size correction (after Kumagai and Oba) uses a static permittivity of 8.3.", "Aligned by the mean electrostatic potential, HSE06's valence-band top lies 0.75 eV below r²SCAN's, and its conduction-band bottom 0.12 eV above r²SCAN's, whose gap is 2.21 eV with the supercell's settings. Unless it is said below, a deep level stays put while those edges move, so its depth changes by that edge's shift.", "It isn't clear whether one of its orbitals shifts with a band edge from r²SCAN to HSE06, which leaves its donor level (between 2.57 and 3.08 eV below the conduction-band bottom) unsettled.", "At a charge of −1, it has 4 S at 2.29 Å, where Zn had 4 S at 2.33 Å. At a charge of 0, with one unpaired electron and 56% of the atoms' spin on four Cu, it has 4 S at 2.30 Å, where Zn had 4 S at 2.33 Å.", "At a charge of 0 the defect can capture an electron from the conduction-band bottom, which frees 1.99 eV. The atoms then move, by 0.8 amu^½ Å in mass-weighted distance, and give 0.13 eV to phonons, so the emission peaks at 1.86 eV. Of that relaxation, 0.09 eV is the correction for the cell's size, mostly for the ions' polarisation beyond it. The motion and its forces are only those within the cell. They relax too little within the cell for the phonons' energy to be told from noise, but by a classical estimate the band is 0.19 eV wide at half its height at 300 K. As it came, that energy is 41 meV, for a Huang–Rhys factor of 3.1, which is only for information. The two states' parabolas cross 6.8 eV up, which is the classical barrier to capture without light. Any error in HSE06's gap passes into these energies. With so little relaxation the barrier can't be told from noise either. In our tests in GaN, this method's emission peaks were 0.15 to 0.9 eV too low.", "These numbers aren't settled, and are only for information. With the Fermi level at the valence-band top, the formation energy came out at 0.43 eV at a charge of +1.", "With the Fermi level less than 1.80 eV below the conduction-band bottom its energy is below zero, so it would form until it had pushed the Fermi level back.", "Only the nearest neighbours are listed, so longer bonds may be left out. HSE06 often makes so wide a gap too narrow, by a few tenths of an eV or, in the widest, by over 2 eV, so levels may lie further from one edge or both than is given, and one just inside the true gap may be missed. The edges' error also passes into the formation energies of charged states, and of those with a shallow or localised carrier."]}, "run_times": {"this_property": ["Our DFT code, r²SCAN single point (8 atoms, 75 k-points): 4 s on 4 vCPUs (AMD EPYC).", "Our DFT code, HSE06 single point (8 atoms, 75 k-points): 24 s on 16 vCPUs (AMD EPYC).", "Our DFT code, r²SCAN single point with band energies (8 atoms, 147 k-points, bands at 4 k-points): 7 s on 4 vCPUs (AMD EPYC).", "Our DFT code, r²SCAN DFPT Γ-point phonons, permittivity and Born charges with their ground state (8 atoms, 5×5×5 k-mesh, further k-points of its own for the field's response): 45 s on 4 vCPUs (AMD EPYC 9R45).", "pydefect, finite-size charge corrections, 22 runs: 2 to 3 s each on 4 vCPUs (AMD EPYC), summing to 55 s.", "Its runs, timed or not, include those on the perfect crystal, and any on an element, but not those behind its hull of competing phases."]}}